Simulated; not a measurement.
{"material": "amorphous Hf₀.₉Ti₀.₁O₂ on Ga₂AsSb", "family": "amorphous insulators on silicon, germanium and other cubic channels", "design": {"channel": "Ga2AsSb", "host": "Hf", "guest": "Ti", "share": 0.1, "nitrogen": 0}, "what": "one periodic stack of amorphous Hf₀.₉Ti₀.₁O₂ and Ga₂AsSb(001), with two interfaces", "formula": "Ga48Hf42Ti5As20O106Sb20", "method": "A stack is periodic, with two abrupt interfaces on Ga₂AsSb(001), and has no native oxide, interlayer, hydrogen or fixed charge. Both of the channel's faces end in Ga. The insulator has just enough extra anions to take the electrons of the faces' cut bonds. The channel is an unstrained, ordered cell of eight atoms, and not a random alloy. The insulator was melted and quenched between the faces by the learned potential PET-MAD, with every mass set to 25 u, under restraints that keep the channel whole, its back bonds free of anions, the anions apart and the film unpolarised. Then r²SCAN relaxed it for up to about eight steps at one k-point, with the channel's inner planes held, and lined up the two sides by the potentials at their atoms. The insulator's edges are medians over 6 cells of the glass alone, which PET-MAD quenched and r²SCAN relaxed. They are from PBE0 with 1/ε∞ of exact exchange, in one snapshot of PET-MAD's zero-point and 300 K vibrations. The channel's edges are HSE06's at r²SCAN's lattice, with the valence edge raised as spin–orbit coupling raises r²SCAN's. The code is our DFT code, but for the channel's lattice and spin–orbit shift and the glass's ε∞, which are VASP's.", "check_against_measurements": {"summary": "This method failed its check, against internal photoemission from one group on 12 channels and photoemission from seven groups on silicon. Between channels, a change in the insulator's conduction edge over the channel's valence edge was 0.68 eV off (root mean square), where 0.5 was allowed and predicting no change gives 0.70. A change of insulator was 0.69 eV off for electrons, against 0.64, and 0.87 for holes, against 0.92. Without silica, both were about twice as far off as predicting no change. Against internal photoemission, the conduction edges of insulators other than silica lay 0.5 eV too low on silicon, on average, and 0.5 eV too high on germanium. Barriers for holes were 0.7 eV too high on average, and Al₂O₃'s and HfO₂'s on silicon 0.9 to 2.3 eV too high. Nine of the alloy channels weren't compared, SiGe among them. The channel's gap, which the barrier for electrons subtracts, is unchecked, as are the density, the permittivity and the bonds.", "properties": {}}, "caveats": ["The potential feels no long-range field, and it sets where the ions near the interface end up, and so the interface's dipole. Melting eight pairs again in r²SCAN moved their mean barriers by up to 0.7 eV, and the standard errors leave that out.", "A stack has a gap if r²SCAN gives it over 0.3 eV at its one k-point. The others are averaged in, and the mean is unsound if they are the majority.", "By our own rule, a cell is partly crystallised if its cations' strongest Bragg peak is over half a perfect crystal's. Glassy ones have 0.15 to 0.4 of it, and some lie between.", "The hybrid's gaps of these glasses can miss those of real films by about 2 eV either way. Silica's is 9.9 eV against a measured 8.9 (Afanas'ev and Stesmans, 2000)."], "this_stack": {"electron_barrier_ev": 2.212, "hole_barrier_ev": 3.208, "r2scan_gap_at_one_k_point_ev": 1.269}, "mean_of_all_stacks": {"electron_barrier_ev": 2.221, "hole_barrier_ev": 3.198, "percent_with_a_gap": 100.0}, "partly_crystallised": false, "strongest_bragg_peak_of_the_cations": 0.277, "mean_atom_of_the_channel_faces": {"bonds_to_insulator_anions": 1.938, "bonds_to_insulator_cations": 0.0, "bonds_along_the_face": 0.0, "share_with_under_four_bonds": 0.062}, "largest_force_left_ev_angstrom": 0.454, "quench_ps": 13.8, "structure_from_learned_potential": {"lattice_angstrom": [[11.814, 0.0, 0.0], [0.0, 11.814, 0.0], [0.0, 0.0, 31.6]], "sites_fractional": [["Ga", 0.0367, 0.0105, 0.4616], ["Ga", 0.2514, 0.2392, 0.4718], ["Ga", 0.0397, 0.5077, 0.4693], ["Ga", 0.2133, 0.7329, 0.4575], ["Ga", 0.5297, 0.0307, 0.4726], ["Ga", 0.7207, 0.2453, 0.4723], ["Ga", 0.4667, 0.4447, 0.4701], ["Ga", 0.7793, 0.7918, 0.4636], ["As", 0.1347, 0.3712, 0.422], ["Sb", 0.3768, 0.1167, 0.4217], ["As", 0.1131, 0.8677, 0.4126], ["Sb", 0.3809, 0.6172, 0.425], ["As", 0.6171, 0.3683, 0.4196], ["Sb", 0.874, 0.1306, 0.4265], ["As", 0.6279, 0.886, 0.4238], ["Sb", 0.876, 0.6186, 0.4258], ["Ga", 0.0085, 0.2527, 0.3766], ["Ga", 0.2401, 0.9982, 0.3733], ["Ga", 0.9966, 0.7392, 0.3716], ["Ga", 0.2443, 0.5001, 0.3751], ["Ga", 0.5066, 0.2439, 0.3736], ["Ga", 0.7451, 0.0062, 0.3754], ["Ga", 0.5104, 0.7499, 0.3767], ["Ga", 0.7357, 0.4981, 0.3757], ["As", 0.125, 0.125, 0.3271], ["Sb", 0.375, 0.375, 0.3271], ["As", 0.125, 0.625, 0.3271], ["Sb", 0.375, 0.875, 0.3271], ["As", 0.625, 0.125, 0.3271], ["Sb", 0.875, 0.375, 0.3271], ["As", 0.625, 0.625, 0.3271], ["Sb", 0.875, 0.875, 0.3271], ["Ga", 0.0087, 0.0, 0.2804], ["Ga", 0.2413, 0.25, 0.2804], ["Ga", 0.0087, 0.5, 0.2804], ["Ga", 0.2413, 0.75, 0.2804], ["Ga", 0.5087, 0.0, 0.2804], ["Ga", 0.7413, 0.25, 0.2804], ["Ga", 0.5087, 0.5, 0.2804], ["Ga", 0.7413, 0.75, 0.2804], ["As", 0.125, 0.375, 0.2337], ["Sb", 0.375, 0.125, 0.2337], ["As", 0.125, 0.875, 0.2337], ["Sb", 0.375, 0.625, 0.2337], ["As", 0.625, 0.375, 0.2337], ["Sb", 0.875, 0.125, 0.2337], ["As", 0.625, 0.875, 0.2337], ["Sb", 0.875, 0.625, 0.2337], ["Ga", 0.0087, 0.25, 0.1869], ["Ga", 0.2413, 0.0, 0.1869], ["Ga", 0.0087, 0.75, 0.1869], ["Ga", 0.2413, 0.5, 0.1869], ["Ga", 0.5087, 0.25, 0.1869], ["Ga", 0.7413, 0.0, 0.1869], ["Ga", 0.5087, 0.75, 0.1869], ["Ga", 0.7413, 0.5, 0.1869], ["As", 0.125, 0.125, 0.1402], ["Sb", 0.375, 0.375, 0.1402], ["As", 0.125, 0.625, 0.1402], ["Sb", 0.375, 0.875, 0.1402], ["As", 0.625, 0.125, 0.1402], ["Sb", 0.875, 0.375, 0.1402], ["As", 0.625, 0.625, 0.1402], ["Sb", 0.875, 0.875, 0.1402], ["Ga", 0.0046, 0.0087, 0.0947], ["Ga", 0.2452, 0.2449, 0.0933], ["Ga", 0.007, 0.498, 0.0931], ["Ga", 0.2448, 0.7495, 0.0927], ["Ga", 0.5055, 0.9982, 0.0896], ["Ga", 0.747, 0.2462, 0.0932], ["Ga", 0.5078, 0.5011, 0.0927], ["Ga", 0.7451, 0.745, 0.0917], ["As", 0.1177, 0.3616, 0.0503], ["Sb", 0.3817, 0.1361, 0.0406], ["As", 0.1403, 0.9031, 0.0521], ["Sb", 0.3743, 0.6217, 0.0436], ["As", 0.6322, 0.3716, 0.0483], ["Sb", 0.8753, 0.1245, 0.0417], ["As", 0.6255, 0.8647, 0.0447], ["Sb", 0.8853, 0.6257, 0.0424], ["Ga", 0.0278, 0.234, 0.9956], ["Ga", 0.2264, 0.0392, 0.9929], ["Ga", 0.9997, 0.8068, 0.0132], ["Ga", 0.2392, 0.4746, 0.0065], ["Ga", 0.547, 0.2367, 0.9963], ["Ga", 0.7469, 0.9831, 0.9982], ["Ga", 0.5291, 0.7222, 0.9963], ["Ga", 0.7289, 0.5066, 0.0008], ["O", 0.5253, 0.5991, 0.6118], ["Hf", 0.9045, 0.8537, 0.9264], ["O", 0.0402, 0.0337, 0.728], ["Hf", 0.3936, 0.0769, 0.8485], ["Hf", 0.0865, 0.4471, 0.8464], ["Hf", 0.8709, 0.9377, 0.7309], ["O", 0.0879, 0.7297, 0.7565], ["O", 0.1745, 0.4537, 0.55], ["O", 0.3073, 0.3601, 0.9764], ["O", 0.3413, 0.9088, 0.8524], ["O", 0.1341, 0.6263, 0.4917], ["O", 0.1629, 0.2941, 0.8313], ["O", 0.808, 0.5502, 0.5549], ["O", 0.5229, 0.3936, 0.8708], ["O", 0.3862, 0.7378, 0.6598], ["Hf", 0.313, 0.6095, 0.8669], ["O", 0.0021, 0.6133, 0.6424], ["O", 0.5916, 0.6087, 0.7066], ["Ti", 0.2905, 0.3474, 0.5549], ["O", 0.4852, 0.9714, 0.8013], ["O", 0.5334, 0.1737, 0.8339], ["O", 0.1933, 0.6035, 0.701], ["O", 0.5636, 0.4463, 0.5138], ["Hf", 0.6103, 0.4973, 0.6515], ["Hf", 0.6222, 0.0621, 0.7918], ["O", 0.3172, 0.1398, 0.7938], ["Hf", 0.8483, 0.6328, 0.872], ["O", 0.994, 0.9026, 0.8721], ["O", 0.4229, 0.468, 0.6753], ["O", 0.6957, 0.0229, 0.8514], ["O", 0.0778, 0.3915, 0.6758], ["O", 0.7048, 0.2291, 0.7798], ["O", 0.2697, 0.7358, 0.9101], ["O", 0.5877, 0.4957, 0.7893], ["O", 0.0362, 0.9594, 0.5174], ["Hf", 0.4643, 0.4871, 0.7379], ["Hf", 0.9169, 0.9034, 0.5615], ["O", 0.3017, 0.7108, 0.5535], ["Hf", 0.0681, 0.29, 0.6186], ["O", 0.2596, 0.5812, 0.6162], ["O", 0.9814, 0.2909, 0.9437], ["O", 0.7514, 0.2067, 0.9089], ["O", 0.311, 0.8896, 0.7502], ["O", 0.654, 0.3827, 0.6072], ["Hf", 0.1211, 0.2282, 0.8994], ["O", 0.2373, 0.0247, 0.6895], ["O", 0.7543, 0.3494, 0.8461], ["Hf", 0.2141, 0.5935, 0.7668], ["O", 0.9392, 0.8586, 0.7869], ["O", 0.2935, 0.9827, 0.5671], ["O", 0.2413, 0.7254, 0.8163], ["O", 0.6707, 0.5878, 0.8817], ["O", 0.8456, 0.1121, 0.7238], ["O", 0.6243, 0.1089, 0.9764], ["O", 0.4874, 0.0198, 0.9003], ["O", 0.5701, 0.1496, 0.5755], ["O", 0.1472, 0.5751, 0.9781], ["O", 0.2302, 0.3381, 0.6187], ["O", 0.2679, 0.4883, 0.8218], ["O", 0.1809, 0.3752, 0.906], ["Hf", 0.7126, 0.2383, 0.7109], ["Hf", 0.271, 0.3079, 0.7831], ["O", 0.3413, 0.3669, 0.4934], ["Hf", 0.9203, 0.4716, 0.6727], ["O", 0.303, 0.1901, 0.89], ["Hf", 0.2071, 0.0483, 0.7541], ["O", 0.7535, 0.3042, 0.5282], ["O", 0.5762, 0.7605, 0.7831], ["O", 0.1321, 0.1432, 0.9624], ["Hf", 0.6097, 0.6306, 0.8229], ["Hf", 0.4025, 0.8146, 0.7987], ["O", 0.8308, 0.8494, 0.5111], ["O", 0.9757, 0.2739, 0.865], ["O", 0.3874, 0.6307, 0.7618], ["Hf", 0.2532, 0.4671, 0.6648], ["O", 0.78, 0.6288, 0.8104], ["Hf", 0.5977, 0.999, 0.6781], ["Hf", 0.3448, 0.8832, 0.6865], ["O", 0.8707, 0.8704, 0.9908], ["O", 0.1452, 0.975, 0.8047], ["O", 0.8115, 0.7496, 0.7373], ["O", 0.5947, 0.1052, 0.7277], ["O", 0.9035, 0.0813, 0.8204], ["O", 0.9785, 0.691, 0.836], ["Hf", 0.8474, 0.3407, 0.9071], ["O", 0.7665, 0.9694, 0.9365], ["O", 0.5161, 0.871, 0.7093], ["Hf", 0.1608, 0.617, 0.559], ["Hf", 0.4734, 0.0015, 0.5862], ["O", 0.6027, 0.5866, 0.9763], ["O", 0.2676, 0.2024, 0.5362], ["O", 0.0602, 0.9703, 0.5986], ["Hf", 0.8371, 0.9342, 0.8339], ["Ti", 0.7069, 0.0983, 0.5991], ["O", 0.9698, 0.864, 0.6841], ["O", 0.1797, 0.828, 0.6663], ["Hf", 0.8756, 0.6501, 0.5993], ["O", 0.446, 0.3422, 0.7775], ["O", 0.0414, 0.1579, 0.6575], ["Ti", 0.3475, 0.8594, 0.5357], ["O", 0.8316, 0.8046, 0.6018], ["Hf", 0.6526, 0.0752, 0.9124], ["O", 0.7414, 0.9451, 0.7776], ["Hf", 0.1159, 0.6756, 0.9335], ["Ti", 0.4002, 0.6833, 0.6084], ["Hf", 0.9954, 0.2095, 0.7189], ["O", 0.2796, 0.4378, 0.7375], ["O", 0.056, 0.197, 0.568], ["O", 0.0154, 0.7017, 0.566], ["O", 0.2888, 0.9533, 0.9528], ["O", 0.1424, 0.1165, 0.4817], ["Hf", 0.5813, 0.3281, 0.5562], ["O", 0.4778, 0.9569, 0.5212], ["O", 0.8604, 0.3184, 0.6929], ["Hf", 0.5817, 0.4843, 0.9221], ["O", 0.9348, 0.6821, 0.9248], ["Hf", 0.3843, 0.8724, 0.916], ["O", 0.9626, 0.4279, 0.5101], ["O", 0.6051, 0.1561, 0.4913], ["O", 0.3963, 0.5173, 0.9129], ["O", 0.9356, 0.3975, 0.605], ["Hf", 0.5898, 0.335, 0.8188], ["O", 0.0636, 0.8262, 0.9571], ["O", 0.6971, 0.1457, 0.655], ["O", 0.6179, 0.3778, 0.7031], ["O", 0.7792, 0.554, 0.6475], ["O", 0.1649, 0.2176, 0.7429], ["O", 0.2758, 0.8518, 0.4876], ["O", 0.7441, 0.4391, 0.9451], ["Hf", 0.0893, 0.8289, 0.821], ["O", 0.9496, 0.5781, 0.7197], ["O", 0.0637, 0.5226, 0.7912], ["O", 0.9546, 0.2995, 0.7707], ["O", 0.9291, 0.482, 0.8767], ["Hf", 0.067, 0.7124, 0.6888], ["O", 0.4262, 0.3604, 0.5772], ["O", 0.1436, 0.582, 0.8808], ["Hf", 0.0863, 0.9802, 0.6616], ["Hf", 0.1456, 0.0722, 0.5465], ["O", 0.4997, 0.7908, 0.9468], ["O", 0.7287, 0.9027, 0.6929], ["Hf", 0.8637, 0.2393, 0.8148], ["O", 0.4526, 0.8292, 0.585], ["O", 0.6324, 0.969, 0.6122], ["Hf", 0.9226, 0.6638, 0.774], ["O", 0.4363, 0.0006, 0.6493], ["O", 0.5192, 0.3288, 0.9479], ["O", 0.7962, 0.8039, 0.8772], ["Hf", 0.3577, 0.3464, 0.9198], ["Hf", 0.6456, 0.7599, 0.7244], ["O", 0.4565, 0.6936, 0.8472], ["Ti", 0.8609, 0.4106, 0.5499], ["O", 0.8303, 0.0464, 0.5736]]}, "structure_after_r2scan": {"lattice_angstrom": [[11.814, 0.0, 0.0], [0.0, 11.814, 0.0], [0.0, 0.0, 31.6]], "sites_fractional": [["Ga", 0.0488, 0.0247, 0.4624], ["Ga", 0.2469, 0.2479, 0.4612], ["Ga", 0.0345, 0.5115, 0.4688], ["Ga", 0.2167, 0.7328, 0.4581], ["Ga", 0.5315, 0.0229, 0.4711], ["Ga", 0.717, 0.246, 0.4745], ["Ga", 0.4488, 0.4386, 0.4716], ["Ga", 0.7802, 0.8036, 0.4628], ["As", 0.127, 0.3776, 0.419], ["Sb", 0.3807, 0.1153, 0.4201], ["As", 0.1146, 0.8713, 0.4146], ["Sb", 0.3767, 0.613, 0.4246], ["As", 0.6101, 0.3669, 0.4224], ["Sb", 0.8785, 0.137, 0.4286], ["As", 0.6252, 0.8825, 0.4219], ["Sb", 0.8748, 0.6256, 0.4268], ["Ga", 0.0066, 0.2505, 0.3748], ["Ga", 0.2408, 0.9968, 0.3731], ["Ga", 0.9984, 0.7422, 0.3721], ["Ga", 0.2437, 0.5018, 0.3733], ["Ga", 0.5081, 0.2442, 0.3729], ["Ga", 0.748, 0.0083, 0.3762], ["Ga", 0.5088, 0.7455, 0.376], ["Ga", 0.7346, 0.4977, 0.3774], ["As", 0.125, 0.125, 0.3271], ["Sb", 0.375, 0.375, 0.3271], ["As", 0.125, 0.625, 0.3271], ["Sb", 0.375, 0.875, 0.3271], ["As", 0.625, 0.125, 0.3271], ["Sb", 0.875, 0.375, 0.3271], ["As", 0.625, 0.625, 0.3271], ["Sb", 0.875, 0.875, 0.3271], ["Ga", 0.0087, 0.0, 0.2804], ["Ga", 0.2413, 0.25, 0.2804], ["Ga", 0.0087, 0.5, 0.2804], ["Ga", 0.2413, 0.75, 0.2804], ["Ga", 0.5087, 0.0, 0.2804], ["Ga", 0.7413, 0.25, 0.2804], ["Ga", 0.5087, 0.5, 0.2804], ["Ga", 0.7413, 0.75, 0.2804], ["As", 0.125, 0.375, 0.2337], ["Sb", 0.375, 0.125, 0.2337], ["As", 0.125, 0.875, 0.2337], ["Sb", 0.375, 0.625, 0.2337], ["As", 0.625, 0.375, 0.2337], ["Sb", 0.875, 0.125, 0.2337], ["As", 0.625, 0.875, 0.2337], ["Sb", 0.875, 0.625, 0.2337], ["Ga", 0.0087, 0.25, 0.1869], ["Ga", 0.2413, 0.0, 0.1869], ["Ga", 0.0087, 0.75, 0.1869], ["Ga", 0.2413, 0.5, 0.1869], ["Ga", 0.5087, 0.25, 0.1869], ["Ga", 0.7413, 0.0, 0.1869], ["Ga", 0.5087, 0.75, 0.1869], ["Ga", 0.7413, 0.5, 0.1869], ["As", 0.125, 0.125, 0.1402], ["Sb", 0.375, 0.375, 0.1402], ["As", 0.125, 0.625, 0.1402], ["Sb", 0.375, 0.875, 0.1402], ["As", 0.625, 0.125, 0.1402], ["Sb", 0.875, 0.375, 0.1402], ["As", 0.625, 0.625, 0.1402], ["Sb", 0.875, 0.875, 0.1402], ["Ga", 0.0027, 0.0109, 0.094], ["Ga", 0.2431, 0.2474, 0.0932], ["Ga", 0.0038, 0.5011, 0.0929], ["Ga", 0.2427, 0.7521, 0.0924], ["Ga", 0.5019, 0.0021, 0.0895], ["Ga", 0.7441, 0.2497, 0.093], ["Ga", 0.5049, 0.5047, 0.0929], ["Ga", 0.7427, 0.7474, 0.0914], ["As", 0.1147, 0.3653, 0.05], ["Sb", 0.3774, 0.1399, 0.0399], ["As", 0.1392, 0.9066, 0.0505], ["Sb", 0.3708, 0.624, 0.0432], ["As", 0.6283, 0.3774, 0.0486], ["Sb", 0.8726, 0.1296, 0.0408], ["As", 0.6206, 0.8692, 0.0445], ["Sb", 0.8826, 0.6289, 0.0411], ["Ga", 0.0245, 0.2417, 0.9947], ["Ga", 0.2208, 0.0455, 0.9915], ["Ga", 0.9958, 0.81, 0.0126], ["Ga", 0.2338, 0.4802, 0.0055], ["Ga", 0.5366, 0.2497, 0.9964], ["Ga", 0.748, 0.9827, 0.9988], ["Ga", 0.5214, 0.7307, 0.9962], ["Ga", 0.7226, 0.5128, 0.0006], ["O", 0.5251, 0.6075, 0.6125], ["Hf", 0.8994, 0.8629, 0.9257], ["O", 0.0326, 0.0507, 0.7266], ["Hf", 0.3863, 0.0876, 0.8479], ["Hf", 0.0772, 0.4577, 0.8465], ["Hf", 0.8619, 0.9525, 0.7289], ["O", 0.0725, 0.7398, 0.7539], ["O", 0.1743, 0.432, 0.5537], ["O", 0.2999, 0.3673, 0.9745], ["O", 0.3304, 0.9211, 0.8511], ["O", 0.1423, 0.6169, 0.4905], ["O", 0.1562, 0.3037, 0.8314], ["O", 0.8, 0.5596, 0.5541], ["O", 0.5112, 0.3963, 0.8724], ["O", 0.3731, 0.7495, 0.6596], ["Hf", 0.3034, 0.6219, 0.8661], ["O", 0.9838, 0.6363, 0.6493], ["O", 0.5877, 0.6282, 0.7082], ["Ti", 0.2862, 0.3209, 0.5621], ["O", 0.4742, 0.984, 0.7994], ["O", 0.5246, 0.1849, 0.8325], ["O", 0.185, 0.6184, 0.701], ["O", 0.5433, 0.4693, 0.5144], ["Hf", 0.6066, 0.5152, 0.655], ["Hf", 0.6112, 0.0744, 0.7897], ["O", 0.3085, 0.1521, 0.7928], ["Hf", 0.8389, 0.6451, 0.8707], ["O", 0.9866, 0.913, 0.871], ["O", 0.4208, 0.4846, 0.6772], ["O", 0.6836, 0.0314, 0.8497], ["O", 0.0697, 0.4137, 0.6735], ["O", 0.6953, 0.2405, 0.7794], ["O", 0.2614, 0.7465, 0.9099], ["O", 0.5763, 0.5101, 0.792], ["O", 0.0386, 0.9742, 0.5178], ["Hf", 0.4568, 0.4998, 0.7397], ["Hf", 0.9039, 0.9443, 0.5577], ["O", 0.3132, 0.6983, 0.5526], ["Hf", 0.0685, 0.3092, 0.6185], ["O", 0.2543, 0.5844, 0.6171], ["O", 0.9765, 0.3014, 0.9433], ["O", 0.752, 0.2119, 0.9058], ["O", 0.3039, 0.9025, 0.7469], ["O", 0.647, 0.3963, 0.6118], ["Hf", 0.1162, 0.2403, 0.8984], ["O", 0.2298, 0.0429, 0.6879], ["O", 0.7447, 0.3624, 0.8463], ["Hf", 0.2036, 0.6057, 0.7663], ["O", 0.9303, 0.8758, 0.7855], ["O", 0.2828, 0.9558, 0.5696], ["O", 0.2286, 0.738, 0.8149], ["O", 0.6605, 0.5989, 0.8807], ["O", 0.8357, 0.1258, 0.7226], ["O", 0.6126, 0.1271, 0.9737], ["O", 0.4814, 0.0279, 0.8986], ["O", 0.5533, 0.1865, 0.5713], ["O", 0.1432, 0.5852, 0.9782], ["O", 0.2345, 0.3411, 0.6263], ["O", 0.2617, 0.4987, 0.8221], ["O", 0.1755, 0.3877, 0.9049], ["Hf", 0.7026, 0.2515, 0.7103], ["Hf", 0.2623, 0.3202, 0.783], ["O", 0.3345, 0.3396, 0.4975], ["Hf", 0.9086, 0.4857, 0.6744], ["O", 0.2965, 0.2009, 0.8892], ["Hf", 0.2003, 0.0627, 0.7527], ["O", 0.7372, 0.317, 0.53], ["O", 0.5647, 0.7777, 0.782], ["O", 0.1266, 0.1509, 0.9616], ["Hf", 0.5977, 0.6487, 0.823], ["Hf", 0.3903, 0.8282, 0.7971], ["O", 0.8269, 0.8823, 0.5068], ["O", 0.97, 0.2894, 0.864], ["O", 0.3789, 0.6443, 0.7627], ["Hf", 0.251, 0.4786, 0.6668], ["O", 0.7659, 0.6524, 0.8094], ["Hf", 0.5899, 0.0166, 0.6723], ["Hf", 0.3407, 0.9006, 0.6827], ["O", 0.865, 0.8717, 0.9903], ["O", 0.1373, 0.9846, 0.8018], ["O", 0.806, 0.7686, 0.7337], ["O", 0.5874, 0.1159, 0.725], ["O", 0.8926, 0.0932, 0.8219], ["O", 0.9677, 0.7014, 0.8337], ["Hf", 0.8417, 0.3507, 0.9071], ["O", 0.7592, 0.9774, 0.937], ["O", 0.5096, 0.8887, 0.705], ["Hf", 0.1743, 0.5963, 0.5575], ["Hf", 0.4453, 0.0439, 0.5797], ["O", 0.5977, 0.5959, 0.9766], ["O", 0.32, 0.1602, 0.559], ["O", 0.0521, 0.9976, 0.5973], ["Hf", 0.8249, 0.9455, 0.8325], ["Ti", 0.6894, 0.1313, 0.595], ["O", 0.9645, 0.8841, 0.6825], ["O", 0.1732, 0.8492, 0.6621], ["Hf", 0.8779, 0.6584, 0.5979], ["O", 0.4373, 0.3541, 0.7781], ["O", 0.0315, 0.1777, 0.656], ["Ti", 0.3572, 0.8488, 0.5378], ["O", 0.8554, 0.8193, 0.5942], ["Hf", 0.6469, 0.0844, 0.9128], ["O", 0.7306, 0.9567, 0.7756], ["Hf", 0.1097, 0.6846, 0.9334], ["Ti", 0.4006, 0.6932, 0.6083], ["Hf", 0.9854, 0.2239, 0.7186], ["O", 0.2731, 0.4516, 0.7377], ["O", 0.11, 0.2195, 0.5682], ["O", 0.0241, 0.654, 0.5679], ["O", 0.2832, 0.9628, 0.9505], ["O", 0.162, 0.127, 0.4859], ["Hf", 0.5721, 0.3613, 0.5596], ["O", 0.4712, 0.967, 0.5222], ["O", 0.8513, 0.3293, 0.692], ["Hf", 0.5743, 0.4962, 0.9226], ["O", 0.9277, 0.6925, 0.9233], ["Hf", 0.3791, 0.8811, 0.9144], ["O", 0.9565, 0.4283, 0.5086], ["O", 0.6289, 0.1286, 0.4896], ["O", 0.3897, 0.5309, 0.9112], ["O", 0.9295, 0.4052, 0.6023], ["Hf", 0.5814, 0.3468, 0.8196], ["O", 0.0578, 0.8361, 0.9563], ["O", 0.6833, 0.1669, 0.6525], ["O", 0.6109, 0.3942, 0.7066], ["O", 0.7731, 0.5688, 0.6463], ["O", 0.1562, 0.2331, 0.7421], ["O", 0.2826, 0.8455, 0.4889], ["O", 0.7367, 0.4468, 0.9446], ["Hf", 0.0772, 0.8418, 0.8202], ["O", 0.9148, 0.5638, 0.7273], ["O", 0.0611, 0.5313, 0.7911], ["O", 0.9443, 0.3085, 0.7711], ["O", 0.919, 0.4942, 0.876], ["Hf", 0.0695, 0.7372, 0.6874], ["O", 0.4121, 0.3797, 0.579], ["O", 0.1339, 0.5939, 0.8802], ["Hf", 0.0785, 0.002, 0.6608], ["Hf", 0.1605, 0.0695, 0.5497], ["O", 0.4926, 0.7996, 0.9466], ["O", 0.7208, 0.9217, 0.6893], ["Hf", 0.8534, 0.2508, 0.8154], ["O", 0.4564, 0.8289, 0.5853], ["O", 0.6163, 0.0025, 0.6049], ["Hf", 0.9073, 0.6771, 0.772], ["O", 0.4265, 0.0176, 0.6445], ["O", 0.511, 0.3458, 0.9494], ["O", 0.789, 0.8162, 0.877], ["Hf", 0.3532, 0.3585, 0.9178], ["Hf", 0.6373, 0.7816, 0.724], ["O", 0.445, 0.7111, 0.8472], ["Ti", 0.8544, 0.4211, 0.549], ["O", 0.8213, 0.0854, 0.5722]]}, "definitions": "The barrier for holes is the channel's valence edge less the insulator's, and that for electrons is the insulator's conduction edge less the channel's. By our own rule, the glass's valence edge passes over one filled level for every 20 anions, which in oxides usually puts it 0.2 to 0.7 eV under the highest, and with nitrogen can put it further. Its conduction edge passes over up to as many empty levels that are spread over fewer than ten atoms.", "run_times": ["r²SCAN and HSE06 on the channel's crystal in our DFT code (8 atoms): 91 s on 16 vCPUs (AMD EPYC).", "melt, quench and vibrations of the glass with PET-MAD, 6 runs (99 atoms): 1,401 to 1,451 s each on 4 vCPUs (AMD EPYC).", "r²SCAN relaxation of the glass in our DFT code, 6 runs (99 atoms): 182 to 562 s each on 16 vCPUs (AMD EPYC).", "levels of the glass in our DFT code, once with HSE06 and twice with dielectric-dependent PBE0, 6 runs (99 atoms): 435 to 839 s each on 16 vCPUs (AMD EPYC, Intel Xeon).", "melt and quench of the insulator on the channel with PET-MAD, 10 runs (241 atoms): 654 to 1,699 s each on 16 vCPUs (AMD EPYC, Intel Xeon).", "r²SCAN relaxation of the stack in our DFT code, 10 runs (241 atoms): 310 to 653 s each on 16 vCPUs (AMD EPYC, Intel Xeon)."]}